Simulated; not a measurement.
{"formula": "Sr3In4Pb", "space_group": "Cmcm", "property": "relaxed structure and formation energy", "method": {"name": "r²SCAN", "program": "our DFT code", "known_error": "On alloys and other crystals with few anions or none in our tests, it missed measured formation enthalpies by 0.05 eV per atom and volumes by 1.5% on average. Its competing phases and elements may have used one too. Put on one zero, their energies agreed within 0.13 meV per atom in nine of ten, but about one magnetic run in fifty ended in another state."}, "notes": ["A learned potential took the relaxation's first steps, and DFT finished it. No distortion of lower symmetry was looked for, except any that an order of spins or orbitals brings, so the crystal may be unstable against one.", "The values with spin–orbit coupling rest on a further run, with no atom moved. All the others leave it out. In our tests on six compounds, our DFT code and VASP differed by 0.01 eV per atom on average in the coupling's effect on the formation energy.", "The hull is built from a list of measured and predicted phases of these elements, in the same method. Most of those were relaxed by a learned potential and then loosely by DFT, which in a few left the potential's cell as it was.", "Without spin–orbit coupling, which lowers free atoms of Tl, Pb, Bi and Po, the cohesive energy is too high.", "The states at the Fermi level are averaged over about 0.1 eV.", "A label such as Sr1 counts that element's sites, in the structure's order.", "Our list of phases has no other structure of this formula, so none was compared."], "values": {"formation_energy_eV_per_atom": -0.633, "energy_above_hull_meV_per_atom": 14, "cohesive_energy_eV_per_atom": 2.86, "band_gap_eV": 0.0, "states_at_fermi_level_per_eV_per_atom": 0.19, "unenhanced_sommerfeld_coefficient_mJ_per_K2_per_mol_of_atoms": 0.44, "density_g_per_cm3": 6.1, "volume_Å3_per_atom": 31.63, "magnetic_order": "none", "formation_energy_with_spin_orbit_eV_per_atom": -0.643, "band_gap_with_spin_orbit_eV": 0.0, "states_at_fermi_level_with_spin_orbit_per_eV_per_atom": 0.2, "dimensions_of_bonding": 3, "is_polar": false, "nearest_neighbours_Å": {"In–In": 2.97, "In–Pb": 3.03, "Sr–Pb": 3.48, "Sr–In": 3.5}, "neighbours": {"Sr1": "3 Pb (1 at 3.48 and 2 at 3.55 Å), 6 In (2 at 3.59 and 4 at 3.71 Å) and 6 Sr (2 at 3.99 and 4 at 4.42 Å)", "Sr2": "9 In at 3.50 to 3.76 Å, 2 Pb at 3.57 Å and 4 Sr (1 at 3.99, 1 at 4.21 and 2 at 4.42 Å)", "In1": "4 In (3 at 2.97 and 1 at 3.05 Å) and 6 Sr at 3.50 to 3.76 Å", "In2": "3 In (2 at 2.97 and 1 at 3.05 Å), 1 Pb at 3.03 Å and 6 Sr at 3.51 to 3.71 Å", "Pb": "2 In at 3.03 Å (115° apart) and 7 Sr (1 at 3.48, 2 at 3.55 and 4 at 3.57 Å)"}, "lowest_mixture_of_other_formulas": [{"formula": "SrIn2", "space_group": "P6_3/mmc", "share_of_atoms": 0.75, "formation_energy_eV_per_atom": -0.621, "structure_is_from": "the Materials Project"}, {"formula": "SrPb", "space_group": "Cmcm", "share_of_atoms": 0.25, "formation_energy_eV_per_atom": -0.723, "structure_is_from": "the Materials Project"}], "energy_above_that_mixture_meV_per_atom": 14}, "structure": {"cell": {"a": 5.126, "b": 11.876, "c": 16.624}, "sites": [["Sr", "4c", 0, 0.1365, 0.25], ["Sr", "8f", 0, 0.4071, 0.1079], ["In", "8f", 0, 0.115, 0.0347], ["In", "8f", 0, 0.2941, 0.5968], ["Pb", "4c", 0, 0.8438, 0.25]], "relaxed_in": "r²SCAN", "before_relaxation": {"source": "a calculated one from the Materials Project", "space_group": "Cmcm", "cell": {"a": 5.061, "b": 12.193, "c": 16.949}, "sites": [["Sr", "4c", 0, 0.1361, 0.25], ["Sr", "8f", 0, 0.4117, 0.1111], ["In", "8f", 0, 0.1131, 0.036], ["In", "8f", 0, 0.293, 0.5971], ["Pb", "4c", 0, 0.8459, 0.25]]}}, "notes_on_the_results": {"notes": ["The formation energy is relative to fcc Sr (ferromagnetic in r²SCAN, unlike the real metal; the moments lower it by about 8 meV per atom), tetragonal In and fcc Pb.", "The relaxed crystal is itself among the listed phases, one from the Materials Project, and the Materials Project or the COD lists a sample in its space group.", "No moments survive from a start with parallel spins.", "It has no gap, as the valence and conduction bands overlap, by at least 0.68 eV.", "With spin–orbit coupling it has no gap, as the valence and conduction bands overlap by at least 0.66 eV. Without it there is none, as they overlap by at least 0.68 eV. The two overlaps come from different k-points, so a change in them needn't all be the coupling's."]}, "run_times": {"relaxation_and_ground_state": ["Our DFT code, r²SCAN single point, 2 runs (16 atoms): 27 s (24 k-points, spin-polarised) and 35 s (80 k-points, light settings) on 4 vCPUs (AMD EPYC).", "Our DFT code, r²SCAN single point, 2 runs (16 atoms): 13 s (80 k-points, spin-polarised, light settings) and 15 s (225 k-points) on 16 vCPUs (AMD EPYC).", "Our DFT code, r²SCAN relaxation (16 atoms, 96 k-points, 6 steps): 24 s on 16 vCPUs (AMD EPYC).", "Our DFT code, r²SCAN single point with band energies, 2 runs (16 atoms, 96 k-points): 15 s (bands at 15 k-points) and 28 s (bands at 112 k-points) on 16 vCPUs (AMD EPYC).", "Our DFT code, r²SCAN single point with density of states (16 atoms, 54 k-points, 432-point k-mesh for the density of states): 25 s on 16 vCPUs (AMD EPYC).", "Our DFT code, r²SCAN+SOC single point with density of states (16 atoms, 54 k-points, 432-point k-mesh for the density of states): 81 s on 16 vCPUs (AMD EPYC).", "Our DFT code, r²SCAN+SOC single point with band energies (16 atoms, 54 k-points, bands at 11 k-points): 35 s on 16 vCPUs (AMD EPYC).", "Together these used 67 vCPU-minutes."]}}